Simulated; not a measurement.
{"formula": "BiZn2O2(PO4)", "space_group": "Pnma", "property": "barrier to an ion's migration", "of": {"ion": "Zn", "charge": 2, "mechanism": "interstitial", "path": "the easiest"}, "method": {"name": "r²SCAN in a supercell, on paths from nudged elastic bands in the learned potential PET-MAD", "program": "The DFT code, with UPET 0.3.1 and ASE 3.30 for the paths", "known_error": "For insulators' own interstitials we have compared only four barriers with measurements, and plain r²SCAN was 0.2 to 0.4 eV too low for F in three fluorites, and 0.06 for Ag in AgBr."}, "notes": ["The barrier is the least energy, above the lowest form of one isolated interstitial, at which the hops that were found join into an endless path. The energy to make the interstitial, its binding to other defects, and zero-point motion are left out.", "The supercell has 80 atoms and repeats every 9.4 Å, with the crystal's lattice held. The interstitial is made by adding Zn²⁺, against a uniform background charge, so no polaron goes with it.", "The potential's own figures and the hops' lengths come from structures that the learned potential PET-MAD relaxed and DFT didn't. The potential was trained on r²SCAN, and has no notion of charge.", "The limiting hop is that of DFT's path, and needn't be the one that sets the potential's own barrier.", "Within one search, any second potential only recalculates the energies, with no atom moved, and its figures aren't given here.", "An element's sites are numbered in the order in which the structure lists them.", "The search follows a limited number of forms and hops, and can miss a lower path.", "Fixed settings of the search for hops, unless a run says otherwise: BFGS relaxes the defect's forms to 0.015 eV/Å or for 150 steps, whichever comes first. Each hop is first relaxed halfway along, in up to 5 of the roomiest ways past the atoms in between. Only hops that may bear on a barrier, and a few more, get a band, by one of those ways. Another way gets one only if its middle lies below that band's top, so a lower way can be missed. A band starts with 5 to 9 images between its ends, and has springs of 1 eV/Å² and the improved tangent. FIRE moves it to 0.3 eV/Å or for 25 steps, and then, with its top image climbing and looser limits for the others, to 0.04 eV/Å or for 80 steps. A band that passes a resting place is split there. A top image that hasn't settled is then moved on its own, by BFGS. A hop is given up if its ends relax to other places, if over 0.12 eV/Å is left on its top image, or if an atom jumps over 2.2 Å between images. In a larger cell BFGS relaxes each form and saddle to 0.01 eV/Å or for 110 steps, with a saddle kept from moving along its unstable mode, or along its band if none is found. It counts as lost there if its fastest atom's distance to one of its 4 nearest neighbours changes by over 0.3 Å. Any band still running 120 minutes into the search is stopped, and so is any relaxation at 180 minutes.", "Fixed settings of the denser bands in PET-MAD: up to 12 hops that still have no saddle, and may decide the easiest path or the barrier that was asked for, get such bands from two starts, and keep the lower. Those have 7 to 35 images between their ends, whatever number the run has set, and springs of 5 eV/Å². FIRE moves them whole for up to 250 steps, and only then do their top images climb, by BFGS. They are given up 220 minutes into the search, and in this potential the search's other two limits on time are 180 minutes longer than usual.", "Fixed settings of DFT's correction of a hop: it takes up to 10 quasi-Newton steps, which start from the potential's force constants and move no atom over 0.2 Å. They end once the next is predicted to change the energy by under 0.02 eV, or 0.06 after the last that is allowed, and that change is added. A saddle whose first forces reach 0.15 eV/Å (rms) is also tested by a step off it, if any step is left.", "The values leave out spin–orbit coupling.", "The remaining notes are on the crystal's structure and ground state.", "With spin–orbit coupling a gap in r²SCAN is usually too narrow, so it needn't be nearer the real one than the gap without."], "caution": "Some of these results are doubtful; see the notes after them.", "values": {"barrier_eV": 0.53, "path_crosses_the_crystal": "along b", "hops_calculated_in_DFT": [{"between": "form A and form C", "atoms_move_by_Å": [1.78, 1.45, 1.2], "saddle_above_the_lowest_form_eV": 0.49}, {"between": "form C and form C", "atoms_move_in_step": false, "atoms_move_by_Å": [2.67, 1.45, 1.45], "saddle_above_the_lowest_form_eV": 0.53}, {"between": "form A and form B", "atoms_move_by_Å": [3.0, 1.49, 1.2], "saddle_above_the_lowest_form_eV": 0.53}, {"between": "form A and form C", "atoms_move_by_Å": [2.04, 1.45, 1.2], "saddle_above_the_lowest_form_eV": 0.53}, {"between": "form A and form A", "atoms_move_by_Å": [2.75, 1.2, 1.2], "saddle_above_the_lowest_form_eV": 0.53}, {"between": "form C and form D", "length_Å": 1.23, "saddle_above_the_lowest_form_eV": 0.61}, {"between": "form A and form D", "atoms_move_by_Å": [2.12, 1.42, 1.2], "saddle_above_the_lowest_form_eV": 0.61}, {"between": "form A and form D", "atoms_move_by_Å": [2.12, 1.42, 1.2], "saddle_above_the_lowest_form_eV": 0.61}, {"between": "form B and form D", "atoms_move_by_Å": [2.2, 1.49, 1.42], "saddle_above_the_lowest_form_eV": 0.61}, {"between": "form B and form C", "atoms_move_by_Å": [2.02, 1.22, 1.2], "saddle_above_the_lowest_form_eV": 0.67}, {"between": "form A and form C", "atoms_move_by_Å": [2.22, 1.39, 1.22], "saddle_above_the_lowest_form_eV": 0.67}, {"between": "form A and form D", "atoms_move_by_Å": [2.24, 1.39, 1.22], "saddle_above_the_lowest_form_eV": 0.67}, {"between": "form B and form D", "atoms_move_by_Å": [2.55, 1.22, 1.2], "saddle_above_the_lowest_form_eV": 0.67}, {"between": "form D and form D", "length_Å": 0.77, "direction": "along b", "saddle_above_the_lowest_form_eV": 0.68}, {"between": "form A and form D", "atoms_move_in_step": false, "atoms_move_by_Å": [2.4, 1.42, 1.2], "saddle_above_the_lowest_form_eV": 0.9}], "energy_above_the_lowest_form_eV": {"form A": 0.0, "form B": 0.11, "form C": 0.18, "form D": 0.61}, "neighbours_of_the_ion_that_moves_farthest": {"at_the_limiting_saddle": "4 O at 1.89 to 2.14 Å, 1 more O at 2.30 Å and 1 P at 2.58 Å", "nearest_other_atom_there": "Zn at 2.62 Å", "nearest_O_there_had_they_not_moved": "1.43 to 2.71 Å"}, "by_the_learned_potential_alone": {"barrier_without_size_correction_eV": null, "energies_along_the_limiting_hop_without_size_correction_eV": [0.17, 0.53, 0.67, 0.65, 0.69, 0.49, 0.18], "limiting_hop_bows_by_Å": 0.4}}, "structure": {"cell": {"a": 11.909, "b": 5.282, "c": 7.805}, "sites": [["Bi", "4c", 0.0994, 0.25, 0.0137], ["Zn", "4c", 0.3983, 0.25, 0.1938], ["Zn", "4c", 0.4083, 0.25, 0.7996], ["P", "4c", 0.1984, 0.25, 0.4744], ["O", "4c", 0.2449, 0.25, 0.2907], ["O", "4c", 0.293, 0.25, 0.6062], ["O", "8d", 0.0057, 0.5027, 0.8277], ["O", "8d", 0.1259, 0.0067, 0.494]], "relaxed_in": "r²SCAN", "starting_structure": "a calculated one from the Materials Project"}, "ground_state": {"method": "r²SCAN", "program": "dft", "energy_above_hull_meV_per_atom": 11, "magnetic_order": "none"}, "notes_on_the_results": {"notes": ["As the potential relaxes it in this supercell, without DFT, the interstitial can rest in several forms. Form A is a pair of Zn atoms 2.49 Å apart, in place of one on a site of Zn2. Form B, which is 0.03 eV higher, is a pair of Zn atoms 2.59 Å apart, in place of one on a site of Zn2. Form C, which is 0.17 eV higher, is a pair of Zn atoms 2.56 Å apart, in place of one on a site of Zn1. Form D, which is 0.47 eV higher, is a pair of Zn atoms 2.54 Å apart, in place of one on a site of Zn1.", "The path also needs 1 other kind of hop, with a lower saddle, which this calculation left to the potential.", "The barrier isn't corrected for the strain between the defect and its periodic copies, which is often worth 0.1 eV. The potential's correction, from a cell of 320 atoms (15.9 Å), wasn't applied, since its energies shift there against each other by up to 0.54 eV, which is more than strain would explain, so the cell's size may matter more than usual. With the larger cell's energies, the potential's own barrier would go from 0.58 to 0.64 eV. No elastic band was run there, and its forms and saddles were only relaxed again, so one of them may have turned into another.", "On the potential's interstitial and saddle, r²SCAN found forces of 0.11 eV/Å (rms). Relaxing them in r²SCAN moved atoms by up to 0.08 Å. That took 1 step for the interstitial and 1 step for the saddle.", "Of 42 candidate hops, the potential has a finished band for 32. The search dropped 6 of the 42 beforehand, for lying over about 5 eV halfway or for sliding to another resting place. With no correction for the cell's size, it has the limiting hop's top at 0.69 eV. The lowest hops that this calculation left to the potential are one from form A to form B, of 0.95 Å along ⟨121⟩, with its top at 0.09 eV; one from form B to form C, in which 3 atoms move together, by 2.15, 1.49 and 1.45 Å, at 0.69 eV; one from form C to form C, in which 2 atoms move together, by 2.45 and 0.96 Å, at 0.88 eV. Those with no finished band include one from form A to form C, in which 3 atoms move, by 2.25, 1.22 and 1.20 Å, whose roughly relaxed middle lies at 0.97 eV.", "Joining hops into one network in all three directions takes 0.68 eV, by a calculation that rests partly on structures which only the potential relaxed.", "The potential's own barrier has no value, since the interstitial's forms shift against each other by 0.46 eV between supercells of 80 and 320 atoms. Taken as they stand, its energies give 0.58 eV in this supercell.", "The remaining notes are on the crystal's structure and ground state.", "The ground state's band edges weren't searched for again with spin–orbit coupling, so its gap with that may be too wide.", "Without spin–orbit coupling, a wide gap in r²SCAN of an oxide of Bi is typically within about 10% of the measured edge of absorption."]}, "run_times": {"this_property": ["The learned potential PET-MAD, relaxations and nudged elastic bands for an interstitial's hops, then single points of the smaller cell in PET-OMat (81 atoms, at least 32 paths, minima and saddles relaxed again with 321 atoms): 2.8 h on 16 vCPUs (AMD EPYC).", "The learned potential PET-MAD, finite-difference Hessian to precondition DFT's steps, 19 runs (81 atoms): 69 s to 1.8 min each on 4 vCPUs (AMD EPYC), summing to 28 min.", "r²SCAN single point, 50 runs (81 atoms, 1 k-point, charged cell): 16 to 34 s each on 4 vCPUs, summing to 19 min.", "Together these used 48 vCPU-hours."]}}